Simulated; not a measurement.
{"formula": "Rh2AlSi", "space_group": "Cmcm", "property": "relaxed structure and formation energy", "method": {"name": "r²SCAN", "program": "dft", "known_error": "On alloys and other crystals with few anions or none in our tests, it missed measured formation enthalpies by 0.05 eV per atom and volumes by 1.5% on average. Its competing phases and elements may have used any of our builds. Put on one zero, their energies agreed within 0.13 meV per atom in nine of ten, but about one magnetic run in fifty ended in another state."}, "notes": ["A learned potential took the relaxation's first steps, and DFT finished it. No distortion of lower symmetry was looked for, except any that an order of spins or orbitals brings, so the crystal may be unstable against one.", "The hull is built from a list of measured and predicted phases of these elements, in the same method. Most of those were relaxed by a learned potential and then loosely by DFT, which in a few left the potential's cell as it was.", "In our tests the cohesive energies of 22 transition metals missed by 0.4 eV per atom on average, and a compound carries its elements' errors in proportion.", "The states at the Fermi level are averaged over about 0.1 eV.", "The formation energy is relative to fcc Rh, fcc Al and diamond Si.", "Our list of phases has no other structure of this formula, so none was compared."], "structure": {"cell": {"a": 2.879, "b": 10.749, "c": 6.948}, "sites": [["Rh", "8f", 0, 0.1306, 0.0357], ["Al", "4c", 0, 0.479, 0.25], ["Si", "4c", 0, 0.7468, 0.25]], "relaxed_in": "r²SCAN", "before_relaxation": {"source": "a calculated one from the Alexandria database", "space_group": "Cmcm", "cell": {"a": 2.9, "b": 10.861, "c": 6.989}, "sites": [["Rh", "8f", 0, 0.13, 0.0351], ["Al", "4c", 0, 0.4784, 0.25], ["Si", "4c", 0, 0.7468, 0.25]]}}, "values": {"formation_energy_eV_per_atom": -0.905, "energy_above_hull_meV_per_atom": 102, "cohesive_energy_eV_per_atom": 5.69, "band_gap_eV": 0.0, "states_at_fermi_level_per_eV_per_atom": 0.31, "unenhanced_sommerfeld_coefficient_mJ_per_K2_per_mol_of_atoms": 0.73, "density_g_per_cm3": 8.06, "volume_Å3_per_atom": 13.44, "magnetic_order": "none", "dimensions_of_bonding": 3, "is_polar": false, "nearest_neighbours_Å": {"Rh–Si": 2.38, "Rh–Al": 2.64}, "neighbours": {"Rh": "3 Si (1 at 2.38 and 2 at 2.42 Å), 4 Al (2 at 2.64 and 2 at 2.72 Å) and 6 Rh (1 at 2.85, 2 at 2.88 and 3 at 2.98 Å)", "Al": "8 Rh (4 at 2.64 and 4 at 2.72 Å), 3 Si at 2.88 Å and 2 Al at 2.88 Å", "Si": "6 Rh (2 at 2.38 and 4 at 2.42 Å), 3 Al at 2.88 Å and 2 Si at 2.88 Å"}, "lowest_mixture_of_other_formulas": [{"formula": "RhAl", "space_group": "Pm-3m", "share_of_atoms": 0.5, "formation_energy_eV_per_atom": -1.167, "structure_is_from": "the Materials Project"}, {"formula": "RhSi", "space_group": "Pnma", "share_of_atoms": 0.5, "formation_energy_eV_per_atom": -0.846, "structure_is_from": "the Materials Project"}], "energy_above_that_mixture_meV_per_atom": 102}, "notes_on_the_results": {"notes": ["No lower state came from starting with parallel spins."]}, "run_times": {"relaxation_and_ground_state": ["The learned potential PET-MAD, first guess at the structure, which DFT may not use (8 atoms): 13 s on 4 vCPUs (AMD EPYC).", "r²SCAN single point, 5 runs (8 atoms): from 7 s (288 k-points, light settings) to 19 s (288 k-points, spin-polarised, light settings) on 4 vCPUs (Intel Xeon), summing to 71 s.", "r²SCAN relaxation, 2 runs (8 atoms): 7 s (864 k-points, 5 steps) and 9 s (432 k-points, 8 steps) on 16 vCPUs.", "r²SCAN single point with band energies (8 atoms, 450 k-points, bands at 343 k-points): 13 s on 16 vCPUs (Intel Xeon).", "Together these used 13 vCPU-minutes."]}}